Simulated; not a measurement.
{"series": "Ions by the loss of I from SiMe₄₋ₙIₙ, in the gas", "what_changes": "the number of Me ligands that I replaces, n", "about": "These values are gathered from the members' own records, and the series may have further members that aren't given here. A pair of members is compared in the methods that have both. The methods disagree on it if two put it in opposite orders, each by more than any stated margin, and it's otherwise too close to tell if one is within that margin. Signs are counted likewise. A percentage is null where the mean size is within the margin. Agreement between methods doesn't show that they're right.", "quantities": [{"quantity": "the threshold at 0 K of dissociative attachment, with the electron on what is lost, in eV", "methods_and_checks": ["A threshold is the least energy that an electron has to bring for the parts at rest, with no barrier or resonance calculated, and a negative one means that the step gives out energy. Single points in PySCF, in a triple-zeta basis with diffuse functions (quadruple zeta for CCSD(T)), on ωB97X-D3(BJ) structures, with a shared spin–orbit shift and, unless the value is vertical, zero-point energy. A member may never have been made. Each ion has the lowest form that any start reached. Other isomers weren't searched for, and may lie lower. Thresholds of attachment aren't checked against measurements."], "members": [{"member": "e⁻ + SiMe3I → SiMe3 + I⁻", "ωB97M-V": 0.61, "PBE0-D3(BJ)": 0.52, "r²SCAN-D4": 0.42, "B2GP-PLYP-D3(BJ)": 0.6, "CCSD(T)": 0.53}, {"member": "e⁻ + SiMe2I2 → SiMe2I + I⁻", "ωB97M-V": 0.37, "PBE0-D3(BJ)": 0.29, "r²SCAN-D4": 0.17, "B2GP-PLYP-D3(BJ)": 0.37, "CCSD(T)": 0.3}, {"member": "e⁻ + SiMeI3 → SiMeI2 + I⁻", "ωB97M-V": 0.11, "PBE0-D3(BJ)": 0.05, "r²SCAN-D4": -0.08, "B2GP-PLYP-D3(BJ)": 0.13, "CCSD(T)": 0.05}, {"member": "e⁻ + SiI4 → SiI3 + I⁻", "ωB97M-V": -0.15, "PBE0-D3(BJ)": -0.19, "r²SCAN-D4": -0.35, "B2GP-PLYP-D3(BJ)": -0.12, "CCSD(T)": -0.21}], "agreement": {"margin": 0.05, "all methods": {"on_each_member's_sign": {"agree": 3, "disagree": 1}, "on_each_pair's_order": {"agree": 6, "disagree": 0}}, "PBE0-D3(BJ) against ωB97M-V": {"on_each_member's_sign": {"agree": 3, "disagree": 0, "too_close_to_tell": 1}, "on_each_pair's_order": {"agree": 6, "disagree": 0}, "mean_difference": -0.0675, "mean_absolute_difference_as_percent_of_the_mean_size": 21.8, "mean_absolute_difference_in_changes_between_members_as_percent_of_their_mean_size": 6.7}, "r²SCAN-D4 against ωB97M-V": {"on_each_member's_sign": {"agree": 3, "disagree": 1}, "on_each_pair's_order": {"agree": 6, "disagree": 0}, "mean_difference": -0.195, "mean_absolute_difference_as_percent_of_the_mean_size": 62.9, "mean_absolute_difference_in_changes_between_members_as_percent_of_their_mean_size": 1.6}, "B2GP-PLYP-D3(BJ) against ωB97M-V": {"on_each_member's_sign": {"agree": 4, "disagree": 0}, "on_each_pair's_order": {"agree": 6, "disagree": 0}, "mean_difference": 0.01, "mean_absolute_difference_as_percent_of_the_mean_size": 4.8, "mean_absolute_difference_in_changes_between_members_as_percent_of_their_mean_size": 5.5}, "CCSD(T) against ωB97M-V": {"on_each_member's_sign": {"agree": 3, "disagree": 0, "too_close_to_tell": 1}, "on_each_pair's_order": {"agree": 6, "disagree": 0}, "mean_difference": -0.0675, "mean_absolute_difference_as_percent_of_the_mean_size": 21.8, "mean_absolute_difference_in_changes_between_members_as_percent_of_their_mean_size": 2.8}}}, {"quantity": "the threshold at 0 K of dissociative ionisation, in eV", "methods_and_checks": ["A threshold is the least energy that an electron has to bring for the parts at rest, with no barrier or resonance calculated, and a negative one means that the step gives out energy. Single points in PySCF, in a triple-zeta basis with diffuse functions (quadruple zeta for CCSD(T)), on ωB97X-D3(BJ) structures, with a shared spin–orbit shift and, unless the value is vertical, zero-point energy. A member may never have been made. Each ion has the lowest form that any start reached. Other isomers weren't searched for, and may lie lower. The check that follows covers only the members that are marked as within it. On 16 measured thresholds of dissociative ionisation (of halomethanes, three hydrides and three carbonyls), ωB97M-V is off by a mean of 0.25 eV (2.1%), which passes the limit of 3% that was set beforehand, as do its trends."], "members": [{"member": "e⁻ + SiMe3I → SiMe3⁺ + I + 2 e⁻", "ωB97M-V": 9.59, "PBE0-D3(BJ)": 9.73, "r²SCAN-D4": 9.71, "B2GP-PLYP-D3(BJ)": 9.67, "CCSD(T)": 9.73}, {"member": "e⁻ + SiMe2I2 → SiMe2I⁺ + I + 2 e⁻", "ωB97M-V": 9.81, "PBE0-D3(BJ)": 9.93, "r²SCAN-D4": 9.89, "B2GP-PLYP-D3(BJ)": 9.86, "CCSD(T)": 9.88}, {"member": "e⁻ + SiMeI3 → SiMeI2⁺ + I + 2 e⁻", "ωB97M-V": 9.94, "PBE0-D3(BJ)": 10.03, "r²SCAN-D4": 9.96, "B2GP-PLYP-D3(BJ)": 9.94, "CCSD(T)": 9.94}, {"member": "e⁻ + SiI4 → SiI3⁺ + I + 2 e⁻", "ωB97M-V": 10.0, "PBE0-D3(BJ)": 10.07, "r²SCAN-D4": 9.96, "B2GP-PLYP-D3(BJ)": 9.96, "CCSD(T)": 9.93}], "agreement": {"margin": 0.05, "all methods": {"on_each_member's_sign": {"agree": 4, "disagree": 0}, "on_each_pair's_order": {"agree": 4, "disagree": 0, "too_close_to_tell": 2}}, "PBE0-D3(BJ) against ωB97M-V": {"on_each_member's_sign": {"agree": 4, "disagree": 0}, "on_each_pair's_order": {"agree": 5, "disagree": 0, "too_close_to_tell": 1}, "mean_difference": 0.105, "mean_absolute_difference_as_percent_of_the_mean_size": 1.1, "mean_absolute_difference_in_changes_between_members_as_percent_of_their_mean_size": 17.6}, "r²SCAN-D4 against ωB97M-V": {"on_each_member's_sign": {"agree": 4, "disagree": 0}, "on_each_pair's_order": {"agree": 5, "disagree": 0, "too_close_to_tell": 1}, "mean_difference": 0.045, "mean_absolute_difference_as_percent_of_the_mean_size": 0.7, "mean_absolute_difference_in_changes_between_members_as_percent_of_their_mean_size": 39.7}, "B2GP-PLYP-D3(BJ) against ωB97M-V": {"on_each_member's_sign": {"agree": 4, "disagree": 0}, "on_each_pair's_order": {"agree": 5, "disagree": 0, "too_close_to_tell": 1}, "mean_difference": 0.0225, "mean_absolute_difference_as_percent_of_the_mean_size": 0.4, "mean_absolute_difference_in_changes_between_members_as_percent_of_their_mean_size": 30.1}, "CCSD(T) against ωB97M-V": {"on_each_member's_sign": {"agree": 4, "disagree": 0}, "on_each_pair's_order": {"agree": 4, "disagree": 0, "too_close_to_tell": 2}, "mean_difference": 0.035, "mean_absolute_difference_as_percent_of_the_mean_size": 0.7, "mean_absolute_difference_in_changes_between_members_as_percent_of_their_mean_size": 51.5}}}, {"quantity": "the threshold at 0 K of dissociative attachment, with the electron on what remains, in eV", "methods_and_checks": ["A threshold is the least energy that an electron has to bring for the parts at rest, with no barrier or resonance calculated, and a negative one means that the step gives out energy. Single points in PySCF, in a triple-zeta basis with diffuse functions (quadruple zeta for CCSD(T)), on ωB97X-D3(BJ) structures, with a shared spin–orbit shift and, unless the value is vertical, zero-point energy. A member may never have been made. Each ion has the lowest form that any start reached. Other isomers weren't searched for, and may lie lower. Thresholds of attachment aren't checked against measurements."], "members": [{"member": "e⁻ + SiMe3I → SiMe3⁻ + I", "ωB97M-V": 2.62, "PBE0-D3(BJ)": 2.77, "r²SCAN-D4": 2.73, "B2GP-PLYP-D3(BJ)": 2.74, "CCSD(T)": 2.56}, {"member": "e⁻ + SiMe2I2 → SiMe2I⁻ + I", "ωB97M-V": 1.39, "PBE0-D3(BJ)": 1.6, "r²SCAN-D4": 1.57, "B2GP-PLYP-D3(BJ)": 1.55, "CCSD(T)": 1.37}, {"member": "e⁻ + SiMeI3 → SiMeI2⁻ + I", "ωB97M-V": 0.33, "PBE0-D3(BJ)": 0.55, "r²SCAN-D4": 0.53, "B2GP-PLYP-D3(BJ)": 0.52, "CCSD(T)": 0.35}, {"member": "e⁻ + SiI4 → SiI3⁻ + I", "ωB97M-V": -0.57, "PBE0-D3(BJ)": -0.35, "r²SCAN-D4": -0.39, "B2GP-PLYP-D3(BJ)": -0.37, "CCSD(T)": -0.52}], "agreement": {"margin": 0.05, "all methods": {"on_each_member's_sign": {"agree": 4, "disagree": 0}, "on_each_pair's_order": {"agree": 6, "disagree": 0}}, "PBE0-D3(BJ) against ωB97M-V": {"on_each_member's_sign": {"agree": 4, "disagree": 0}, "on_each_pair's_order": {"agree": 6, "disagree": 0}, "mean_difference": 0.2, "mean_absolute_difference_as_percent_of_the_mean_size": 16.3, "mean_absolute_difference_in_changes_between_members_as_percent_of_their_mean_size": 2.1}, "r²SCAN-D4 against ωB97M-V": {"on_each_member's_sign": {"agree": 4, "disagree": 0}, "on_each_pair's_order": {"agree": 6, "disagree": 0}, "mean_difference": 0.167, "mean_absolute_difference_as_percent_of_the_mean_size": 13.6, "mean_absolute_difference_in_changes_between_members_as_percent_of_their_mean_size": 2.5}, "B2GP-PLYP-D3(BJ) against ωB97M-V": {"on_each_member's_sign": {"agree": 4, "disagree": 0}, "on_each_pair's_order": {"agree": 6, "disagree": 0}, "mean_difference": 0.168, "mean_absolute_difference_as_percent_of_the_mean_size": 13.6, "mean_absolute_difference_in_changes_between_members_as_percent_of_their_mean_size": 2.5}, "CCSD(T) against ωB97M-V": {"on_each_member's_sign": {"agree": 4, "disagree": 0}, "on_each_pair's_order": {"agree": 6, "disagree": 0}, "mean_difference": -0.0025, "mean_absolute_difference_as_percent_of_the_mean_size": 3.1, "mean_absolute_difference_in_changes_between_members_as_percent_of_their_mean_size": 3.5}}}]}